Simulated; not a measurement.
{"formula": "TbAgPb", "space_group": "P6_3mc", "property": "Seebeck coefficient against doping and temperature", "of": {"carriers": "electrons"}, "method": {"name": "Boltzmann equation at a constant relaxation time, on r²SCAN's bands with spin–orbit coupling", "program": "VASP 6.6.1 and BoltzTraP2 26.3.1", "known_error": "In our tests on six undoped semimetals at 300 K, it had the wrong sign in four, and missed the measured coefficients by 9 to 177 μV/K. In later tests with our DFT code on ScAs and WSi₂, whose bands overlap by over 1 eV, it had the right signs, and missed their small coefficients by up to 7 μV/K. Our only test on a doped crystal whose bands overlap by over 0.1 eV in r²SCAN was Cu₃SbSe₄, which is really a semiconductor, and there it missed measured coefficients by up to 340 μV/K."}, "notes": ["The bands are VASP's, with its own PAW files, since our DFT code can't give spin–orbit coupling with the PAW files that we made to hold 4f in the core. So their gap without the coupling can differ from the ground state's.", "Each mass is that of one parabolic band with as many electrons and the same conductivity or Seebeck coefficient. Those are of the electrons alone, and count the undoped crystal's own among them.", "The values without an axis are for grains of all orientations side by side.", "While one sign of carrier conducts, the coefficient depends on how the relaxation time changes with energy, and not on its length. The second set of values has scattering in proportion to the density of states, which in doped crystals missed measurements by more, nearly always falling short, and sometimes had the wrong sign. Among undoped semimetals it had the measured sign in CoSi, NbP, NbAs, TaAs and ScAs, but on r²SCAN's bands not in Fe₂VAl.", "Doping only moves the Fermi level in the static crystal's bands, which is crude at 10²¹ per cm³. Phonon drag and polarons are left out, and whether the crystal can be so doped or so heated isn't calculated.", "The remaining notes are on the crystal's structure and ground state.", "Tb is calculated as trivalent, with its 4f electrons held in the core, so their moment and levels are left out. Its PAW file is pslibrary's, regenerated with an added f projector that was set by agreement with VASP.", "The ground state's values with spin–orbit coupling are our DFT code's without it, plus the changes that VASP finds in r²SCAN, since our DFT code can't add it with our PAW files that hold 4f electrons in the core."], "caution": "Some of these results are doubtful; see the notes after them.", "structure": {"cell": {"a": 4.776, "c": 7.532}, "sites": [["Tb", "2a", 0, 0, 0], ["Ag", "2b", "1/3", "2/3", 0.1817], ["Pb", "2b", "1/3", "2/3", 0.7809]], "relaxed_in": "r²SCAN", "starting_structure": "a calculated one from the Materials Project"}, "values": {"net_doping_per_cm3": [1e+18, 1e+19, 1e+20, 1e+21], "seebeck_coefficient_microvolt_per_K": {"300 K": [-16, -16, -16, -16], "600 K": [-28, -28, -29, -31], "900 K": [-33, -33, -35, -43]}, "seebeck_coefficient_with_scattering_by_density_of_states_microvolt_per_K": {"300 K": [6, 6, 7, 15], "600 K": [16, 16, 17, 21], "900 K": [19, 19, 20, 24]}, "seebeck_coefficient_by_axis_microvolt_per_K": {"a": {"300 K": [-14, -14, -14, -12], "600 K": [-25, -25, -25, -24], "900 K": [-30, -30, -31, -32]}, "c": {"300 K": [-26, -26, -27, -31], "600 K": [-43, -43, -47, -61], "900 K": [-48, -49, -56, -81]}}, "conductivity_over_relaxation_time_1e18_per_ohm_m_s": {"300 K": [60, 60, 63, 83], "600 K": [60, 60, 62, 82], "900 K": [61, 61, 63, 81]}, "conductivity_over_relaxation_time_by_axis_1e18_per_ohm_m_s": {"a": {"300 K": [76, 76, 79, 99], "600 K": [75, 75, 78, 97], "900 K": [75, 76, 77, 95]}, "c": {"300 K": [28, 29, 30, 51], "600 K": [30, 30, 32, 52], "900 K": [33, 33, 35, 54]}}, "undoped_seebeck_coefficient_microvolt_per_K": {"300 K": -16, "600 K": -28, "900 K": -33}, "undoped_seebeck_coefficient_with_scattering_by_density_of_states_microvolt_per_K": {"300 K": 6, "600 K": 16, "900 K": 19}, "undoped_seebeck_coefficient_by_axis_microvolt_per_K": {"a": {"300 K": -14, "600 K": -25, "900 K": -30}, "c": {"300 K": -26, "600 K": -43, "900 K": -48}}, "undoped_conductivity_over_relaxation_time_1e18_per_ohm_m_s": {"300 K": 60, "600 K": 60, "900 K": 61}, "undoped_conductivity_over_relaxation_time_by_axis_1e18_per_ohm_m_s": {"a": {"300 K": 76, "600 K": 75, "900 K": 75}, "c": {"300 K": 28, "600 K": 30, "900 K": 33}}, "undoped_carriers_of_each_sign_per_cm3": {"300 K": 3.5e+20, "600 K": 3.8e+20, "900 K": 4.4e+20}, "fermi_level_above_the_conduction_band_bottom_eV": {"300 K": [0.15, 0.15, 0.16, 0.3], "600 K": [0.14, 0.14, 0.15, 0.29], "900 K": [0.12, 0.12, 0.14, 0.27]}, "conductivity_mass_in_electron_masses": {"300 K": [0.4, 0.4, 0.42, 0.58], "600 K": [0.45, 0.45, 0.46, 0.6], "900 K": [0.51, 0.52, 0.53, 0.65]}, "seebeck_mass_in_electron_masses": {"300 K": [1.0, 1.0, 1.0, 1.2], "600 K": [1.1, 1.1, 1.1, 1.2], "900 K": [1.1, 1.1, 1.1, 1.2]}, "highest_power_factor_over_relaxation_time_1e10_W_per_m_K2_s": {"300 K": 2.1, "600 K": 8.2, "900 K": 15}, "doping_at_that_power_factor_per_cm3": {"300 K": 1e+21, "600 K": 1e+21, "900 K": 1e+21}, "seebeck_coefficient_at_that_power_factor_microvolt_per_K": {"300 K": -16, "600 K": -31, "900 K": -43}, "overlap_of_these_bands_eV": 0.86}, "ground_state": {"method": "r²SCAN", "program": "our DFT code", "energy_above_hull_meV_per_atom": 0, "magnetic_order_without_4f_moments": "none"}, "notes_on_the_results": {"notes": ["The undoped crystal's own electrons and holes change the coefficient by 10 μV/K or more up to 10²¹ per cm³ at 300 K, up to 10²¹ at 600 K and up to 10²¹ at 900 K, and the second set's often at heavier doping and lower temperature too. Those values hang on the overlap, and on giving electrons and holes the same relaxation time. r²SCAN can close a real gap. In our DFT code and without spin–orbit coupling, HSE06 gives these bands no gap.", "The bands have an overlap of 0.86 eV, against an overlap of 0.88 eV without spin–orbit coupling. A narrow gap or an overlap can change much with the method, and these results with it. The 4f electrons of Tb are held in the core. That leaves out their moments, which would scatter the carriers, and their levels, which may lie in the gap and trap them.", "Within 0.3 eV of their bottom, the conduction bands have minima at M (3 valleys). Valleys with a barrier of under 15 meV between them count as one.", "BoltzTraP2 interpolated the bands from 667 k-points that symmetry leaves distinct, and misses further points in and around the overlap by about 2 meV.", "If the real crystal has a gap, even HSE06 may leave it too narrow or closed, since the structure was relaxed without one, which can move the bonds that set it.", "The undoped values hang on the overlap, and the coefficient above all on the assumption that electrons and holes have the same relaxation time. At 300, 600 and 900 K the two sets disagree even in its sign, so the bands alone don't settle it.", "The highest power factor is sought among the dopings of 10¹⁷ to 10²¹ per cm³ that give the coefficient the carriers' own sign, and leave the Fermi level within 0.5 eV of the overlap. At 300, 600 and 900 K it is still rising at one of those limits. At 300, 600 and 900 K its coefficient is under 100 μV/K in size, so the carriers' own conduction of heat would leave a poor thermoelectric.", "The remaining notes are on the crystal's structure and ground state.", "Learned potentials relaxed some other structures of this formula and put them higher, and DFT didn't calculate them, so one may still be lower."]}, "run_times": {"this_property": ["VASP, r²SCAN single point, 2 runs (6 atoms): 56 s (48 k-points, light settings) and 3.6 min (486 k-points) on 4 vCPUs (AMD EPYC).", "VASP, r²SCAN single point with band energies (6 atoms, 384 k-points, bands at 88 k-points): 2.5 min on 16 vCPUs (AMD EPYC).", "VASP, r²SCAN+SOC single point with band energies, 4 runs (6 atoms, 486 k-points): from 22 min (bands at 30 k-points) to 49 min (bands at 245 k-points) on 16 vCPUs, summing to 2.4 h.", "BoltzTraP2, band interpolation and Boltzmann transport (6 atoms, 22 bands, 667 irreducible k-points): 33 s on 4 vCPUs (Intel Xeon).", "BoltzTraP2, band interpolation and search for valleys (6 atoms, 22 bands, 667 irreducible k-points): 25 s on 4 vCPUs (Intel Xeon).", "Together these used 40 vCPU-hours."]}}